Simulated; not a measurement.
{"formula": "VPt6Sb", "space_group": "P4/mmm", "property": "optical response and colour of a metal", "method": {"name": "r²SCAN", "program": "dft", "known_error": "In our tests on 21 metals, its reflectance near 633 nm missed the measured one by 4 percentage points in the median, but by 19 to 28 in copper, TiN and AuAl₂, and in an earlier test by 38 in VN."}, "notes": ["The spectrum is that of independent particles, without local fields or spin–orbit coupling. The free electrons' damping isn't calculated, but taken as 0.1 eV. The transitions between bands are smeared by 0.1 eV, and their lifetimes, which would smooth peaks and dips, are left out.", "A reflectance is a flat surface's at normal incidence, and the colour is that of its mirror reflection in daylight. They and ε are means over polarisations. The film is free-standing and has that mean ε, and the sunlight is AM1.5G. The sphere is far smaller than the wavelength, and a value for a range is a mean over photon energy.", "These are the figures of the magnetic order that is given, and can change much with that order. The plasma energy and colour can be far off if the moments are false.", "The lowest plasmon is taken as the first energy at which ε₁ rises through zero with an ε₂ under 2, or under 5 if that zero is sharp. The strongest peak of energy loss can lie far higher. Over 8 eV ε₁ often grazes zero, so the plasmon can be many eV wide, and another zero could have counted. Its energy hasn't been tested against measurement.", "The remaining notes are on the crystal's structure and ground state.", "r²SCAN can give a metal moments that are too large, or that the real one lacks, and can choose the wrong order."], "structure": {"cell": {"a": 3.965, "c": 8.019}, "sites": [["V", "1a", 0, 0, 0], ["Pt", "1c", 0.5, 0.5, 0], ["Pt", "1d", 0.5, 0.5, 0.5], ["Pt", "4i", 0, 0.5, 0.2377], ["Sb", "1b", 0, 0, 0.5]], "relaxed_in": "r²SCAN", "starting_structure": "a calculated one from the Alexandria database"}, "values": {"unscreened_plasma_energy_of_free_electrons_eV": 3.02, "least_unscreened_plasma_energy_over_polarisations_eV": 2.85, "polarisation_of_plasmon_and_onset": "along c", "lowest_plasmon_eV": 23.7, "interband_onset_eV": null, "reflectance_percent": {"450 nm": 61, "550 nm": 59, "633 nm": 59, "650 nm": 59}, "permittivity_at_633_nm": {"ε1": 9.4, "ε2": 34}, "interband_ε2": {"0.5 eV": 63, "0.75 eV": 46, "1 eV": 37, "1.25 eV": 32, "1.5 eV": 30, "2 eV": 34, "3 eV": 22, "5 eV": 7.5}, "colour_CIELAB": {"L*": 81, "a*": 0, "b*": -1, "C*": 1}, "sunlight_absorbed_by_an_opaque_piece_percent": 41, "daylight_through_a_10_nm_film_percent": 13, "width_of_hyperbolic_range_eV": 0.0, "absorption_of_a_small_sphere_in_water_um2_per_um3": {"400 to 700 nm": 8.9, "700 to 1350 nm": 3.6}, "mean_interband_ε2_from_800_to_2500_nm": 39}, "ground_state": {"method": "r²SCAN", "program": "dft", "energy_above_hull_meV_per_atom": 72, "magnetic_order": "ferromagnetic"}, "notes_on_the_results": {"notes": ["The free electrons' plasma energy is 3.02 eV (2.9 across c and 3.3 along c). The plasmon is given for light polarised along c, where the crystal conducts best. That polarisation's ε₁ first rises through zero at 0.75 eV, but with an ε₂ of 40 that is too damped to count as a plasmon. The lowest zero that is sharp, or has little loss, is the plasmon at 23.70 eV.", "For light polarised along c, the ε₂ of the transitions between bands is already over 1 at 0.3 eV, the lowest energy that is looked at, so no onset is given. A clear window, in which it stays under 1 just above the plasmon, is looked for only where the plasmon lies under 5 eV.", "At 633 nm, depending on the polarisation, it reflects 58% across c and 61% along c, a contrast of 3 points.", "The absorption of a small sphere of it in water has no strong, clear peak between 0.5 and 5 eV, but rises to 70 μm² per μm³ by 5 eV. The sphere's plasmon needs ε₁ near −3.5 and a small ε₂.", "From 0.35 eV to 0.74 eV, ε₁ is negative for one polarisation and positive for another, and that is the widest of several such stretches. But to count as hyperbolic it has to be larger in size than ε₂ in both, and no such range is 0.05 eV wide. Within that stretch it comes nearest at 0.65 eV, where ε is 12 + 58i across c and −9.6 + 45i along c."]}, "run_times": {"this_property": ["r²SCAN single point with independent-particle optics (8 atoms, 726 k-points, 363-point k-mesh for the optics, 145 bands, k·p interpolation between the k-points, spin-polarised): 3.7 min on 4 vCPUs (Intel Xeon)."]}}